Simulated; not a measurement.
{"formula": "MnRhAs", "space_group": "P-62m", "property": "surface energy and work function", "of": {"face": "(0 0 0 1)", "terminations": ["Rh3As2, with Mn3As at 1.86 Å beneath it as cut", "Mn3As, with Rh3As2 at 1.86 Å beneath it as cut"]}, "method": {"name": "r²SCAN on a slab", "program": "dft", "known_error": "In our r²SCAN tests on four faces of Fe and Ni, work functions were 0.25 to 1.0 eV too low, and Fe's mean surface energy matched measurement; other magnets' are untested."}, "notes": ["The slab was started in the crystal's magnetic order, and no other was tried at the face.", "The surface stress is rough: in our test on one face of a metal, it went from 0.8 to 1.9 N/m with the mesh and the thickness.", "The moments are sizes, for each element's outermost atoms, however deep those lie. Each is within a sphere whose radius is about 0.4 of its atom's shortest bond, so a change in that bond at the face changes the value by that alone.", "The cut breaks 24.8 Mn–Rh (2.86 to 2.98 Å), 16.5 Mn–As (2.70 Å) and 8.3 Rh–As (2.48 Å) bonds per nm², for the two new faces together.", "The slab's two sides differ, so its energy and stress are their means, and any pair of numbers is in the order of the terminations.", "The slab is bare and stoichiometric. A learned potential (PET-OMat) chose its cut and starting positions, from which r²SCAN relaxed it, with its middle held. A reconstruction may have been missed, and no other thickness was tried.", "The remaining notes are on the crystal's structure and ground state.", "r²SCAN can give a metal moments that are too large, or that the real one lacks, and can choose the wrong order.", "r²SCAN's large moments on Mn made several metals' volumes over 5% too large in our tests."], "values": {"mean_surface_energy_J_per_m2": 1.32, "work_function_eV": [5.01, 3.86], "mean_tensile_surface_stress_averaged_over_directions_N_per_m": 1.1, "outer_atoms_move_out_from_slab_middle_A": [{"Rh": -0.22, "As": 0.21}, {"Mn": -0.2, "As": 0.35}], "moment_within_spheres_of_topmost_atoms_μB": [{"Mn": 3.92}, {"Mn": 4.06}], "their_moment_within_spheres_in_the_crystal_μB": [{"Mn": 3.94}, {"Mn": 3.94}]}, "structure": {"cell": {"a": 6.473, "c": 3.723}, "sites": [["Mn", "3f", 0.4104, 0, 0], ["Rh", "3g", 0.7466, 0, 0.5], ["As", "1a", 0, 0, 0], ["As", "2d", "1/3", "2/3", 0.5]], "relaxed_in": "r²SCAN", "starting_structure": "a measured one from the Crystallography Open Database", "slab": {"atoms": 36, "thickness_A": 14.9, "surface_cell": {"a": 6.47, "b": 6.47, "gamma": 120.0}}}, "ground_state": {"method": "r²SCAN", "program": "dft", "energy_above_hull_meV_per_atom": 0, "magnetic_order": "antiferromagnetic"}, "run_times": {"this_property": ["The learned potential PET-OMat, first guess at the structure, which DFT may not use (18 atoms): 10 s on 4 vCPUs (AMD EPYC).", "The learned potential PET-OMat, screening and relaxations of candidate slabs, 3 runs (at most 96 atoms): from 34 s (1 face) to 4.5 min (7 faces) on 16 vCPUs, summing to 8.0 min.", "r²SCAN relaxation in a fixed cell, 3 runs (spin-polarised, cell with vacuum): from 76 s (36 atoms, 36 k-points, 5 steps) to 15 min (90 atoms, 16 k-points, 6 steps) on 16 vCPUs (AMD EPYC), summing to 18 min.", "r²SCAN single point, 6 runs (spin-polarised): from 55 s (18 atoms, 9×9×9 k-mesh) to 8.0 min (90 atoms, 30 k-points, cell with vacuum) on 16 vCPUs (AMD EPYC), summing to 21 min.", "Together these used 13 vCPU-hours.", "These runs were for 3 cuts of its faces together."]}}